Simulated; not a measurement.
{"formula": "RbCu2SbBr6", "space_group": "R-3", "property": "spin–orbit splittings at the band edges", "method": {"name": "r²SCAN with spin–orbit coupling", "program": "dft", "known_error": "In our tests on 11 semiconductors with no atom heavier than tellurium, r²SCAN's split-off energies were typically 5% under the measured ones (in Carrier and Wei, arXiv:cond-mat/0403409), while its gaps are usually too narrow, and its spin splittings have had only one test against measurement (Sakano et al., arXiv:1205.3005)."}, "notes": ["The bands, and so the gap, were made self-consistent with spin–orbit coupling, with no atom moved.", "The crystal has an inversion, which with time reversal keeps every level twofold, so no band's spins are split.", "Coordinates of k are in the reciprocal axes of the conventional cell.", "The remaining notes are on the crystal's structure and ground state.", "r²SCAN binds monovalent Cu in halides too weakly against divalent Cu and the metal, by 0.3 to 0.5 eV for each Cu atom in our tests against measurement. So it makes the real CuCl, CuBr and CuI unstable, and halides with less Cu too stable.", "r²SCAN+rVV10 puts Cu's and Ag's filled d levels too high, so such a compound's gap is typically 1 to 2 eV too narrow, and can close.", "With spin–orbit coupling a gap in r²SCAN+rVV10 is usually too narrow, so it needn't be nearer the real one than the gap without."], "values": {"r²SCAN_gap_without_the_coupling_eV": 2.04, "r²SCAN_gap_with_the_coupling_eV": 1.93, "valence_top_at": "near k = (0.33, 0.33, 0.5)", "conduction_bottom_at": "zone-boundary point k = (0, 0, 1.5)", "valence_spin_splitting_meV": 0, "valence_spin_splitting_coefficient_α_eV_Å": 0, "conduction_spin_splitting_meV": 0, "conduction_spin_splitting_coefficient_α_eV_Å": 0}, "structure": {"cell": {"a": 7.096, "c": 23.496}, "sites": [["Rb", "3a", 0, 0, 0], ["Cu", "6c", 0, 0, 0.2258], ["Sb", "3b", 0, 0, 0.5], ["Br", "18f", 0.0013, 0.3452, 0.0982]], "relaxed_in": "r²SCAN+rVV10", "starting_structure": "a calculated one from the Alexandria database"}, "ground_state": {"method": "r²SCAN+rVV10", "program": "dft", "energy_above_hull_meV_per_atom": 89, "magnetic_order": "none"}, "notes_on_the_results": {"notes": ["Without the coupling, the conduction edge at the zone-boundary point k = (0, 0, 1.5) has three levels within 503 meV. With it, the second pair of levels there lies 521 meV higher than the first, and the third 782 meV higher. The closest fit to one threefold level has a split-off energy of 472 meV. That doesn't count as a value, since levels so far apart may be unrelated, and fit by chance.", "Without the coupling, the valence edge isn't a threefold level that lies clear of the other bands, so it gets no split-off energy."]}, "run_times": {"this_property": ["r²SCAN single point, 2 runs (10 atoms): 13 s (32 k-points) and 16 s (128 k-points) on 4 vCPUs (Intel Xeon).", "r²SCAN single point with band energies, 2 runs (10 atoms, 32 k-points): 14 s (bands at 26 k-points) and 33 s (bands at 51 k-points) on 4 vCPUs (Intel Xeon).", "r²SCAN+SOC single point with band energies (10 atoms, 32 k-points, with a search for the band edges over many further k-points): 8 s on 16 vCPUs (Intel Xeon).", "Together these used 7.2 vCPU-minutes."]}}